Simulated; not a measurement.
{"formula": "PbIBr", "space_group": "Pnma", "property": "shifts of the vibrations at Γ with pressure", "method": {"name": "harmonic modes at Γ, from force constants by displacements in r²SCAN+rVV10, in cells with 2% less and more volume, with the shape and atoms relaxed", "program": "The DFT code, with our own scripts for the modes and their slopes", "known_error": "In our tests on 14 insulators without moments, half of 62 measured slopes, all under 10 cm⁻¹ per GPa, were met within 0.4, and nine in ten within 1.1."}, "notes": ["A Grüneisen parameter is −d ln ν/d ln V, and a slope is that times the frequency over the bulk modulus, both at zero pressure and 0 K.", "Under 50 cm⁻¹ neither a Grüneisen parameter nor a slope counts as a value, since a small error in the forces can change them much.", "In our tests, two codes' Grüneisen parameters differed by up to 0.15 for lines above 170 cm⁻¹, and mostly by up to 0.4 for those from 90 to 150, and none under 90 was compared. For a line near 90 cm⁻¹ that pressure softens fast, they were −5.9 and −4.4.", "Polar modes are taken at their transverse frequencies.", "The vibrations are calculated without spin–orbit coupling, which can shift them with such heavy atoms.", "The remaining notes are on the crystal's structure and ground state.", "Without spin–orbit coupling, the gap in r²SCAN+rVV10 of a halide of Tl or Pb is typically about 10% too narrow.", "With spin–orbit coupling a gap in r²SCAN+rVV10 is usually too narrow, so it needn't be nearer the real one than the gap without."], "values": {"highest_mode_slope_cm-1_per_GPa": 3.1, "highest_mode_gruneisen_parameter": 0.4, "least_gruneisen_parameter_of_modes_from_50_cm-1": -0.7, "modes": [{"frequency_cm-1": 24, "symmetry": "B1g", "allowed_in": "Raman", "gruneisen_parameter": null, "slope_cm-1_per_GPa": null, "kinetic_energy_and_motion": "Pb 96%"}, {"frequency_cm-1": 27, "symmetry": "Au", "allowed_in": "neither Raman nor infrared", "gruneisen_parameter": null, "slope_cm-1_per_GPa": null, "kinetic_energy_and_motion": "Pb 85%"}, {"frequency_cm-1": 31, "symmetry": "Ag", "allowed_in": "Raman", "gruneisen_parameter": null, "slope_cm-1_per_GPa": null, "kinetic_energy_and_motion": "Pb 80%, I 18%"}, {"frequency_cm-1": 31, "symmetry": "B3g", "allowed_in": "Raman", "gruneisen_parameter": null, "slope_cm-1_per_GPa": null, "kinetic_energy_and_motion": "Pb 93%"}, {"frequency_cm-1": 33, "symmetry": "B1u", "allowed_in": "infrared", "gruneisen_parameter": null, "slope_cm-1_per_GPa": null, "kinetic_energy_and_motion": "Pb 72%, I 18%; stretches Pb–Br"}, {"frequency_cm-1": 34, "symmetry": "B3u", "allowed_in": "infrared", "gruneisen_parameter": null, "slope_cm-1_per_GPa": null, "kinetic_energy_and_motion": "Pb 59%, I 27%"}, {"frequency_cm-1": 43, "symmetry": "B2u", "allowed_in": "infrared", "gruneisen_parameter": null, "slope_cm-1_per_GPa": null, "kinetic_energy_and_motion": "Pb 49%, I 39%"}, {"frequency_cm-1": 51, "symmetry": "Ag", "allowed_in": "Raman", "gruneisen_parameter": 0.6, "slope_cm-1_per_GPa": 1.7, "kinetic_energy_and_motion": "Pb 59%, I 36%"}, {"frequency_cm-1": 51, "symmetry": "B2g", "allowed_in": "Raman", "gruneisen_parameter": 3.0, "slope_cm-1_per_GPa": 8.3, "kinetic_energy_and_motion": "Pb 59%, I 34%"}, {"frequency_cm-1": 55, "symmetry": "B2g", "allowed_in": "Raman", "gruneisen_parameter": 2.3, "slope_cm-1_per_GPa": 6.8, "kinetic_energy_and_motion": "I 85%"}, {"frequency_cm-1": 57, "symmetry": "Ag", "allowed_in": "Raman", "gruneisen_parameter": 0.9, "slope_cm-1_per_GPa": 2.8, "kinetic_energy_and_motion": "I 56%, Pb 39%"}, {"frequency_cm-1": 58, "symmetry": "B3u", "allowed_in": "infrared", "gruneisen_parameter": 0.5, "slope_cm-1_per_GPa": 1.6, "kinetic_energy_and_motion": "I 69%, Pb 30%"}, {"frequency_cm-1": 61, "symmetry": "B1u", "allowed_in": "infrared", "gruneisen_parameter": 1.7, "slope_cm-1_per_GPa": 5.5, "kinetic_energy_and_motion": "I 82%"}, {"frequency_cm-1": 67, "symmetry": "Au", "allowed_in": "neither Raman nor infrared", "gruneisen_parameter": 1.9, "slope_cm-1_per_GPa": 6.6, "kinetic_energy_and_motion": "I 67%, Br 19%"}, {"frequency_cm-1": 68, "symmetry": "B1g", "allowed_in": "Raman", "gruneisen_parameter": 0.9, "slope_cm-1_per_GPa": 3.4, "kinetic_energy_and_motion": "I 96%"}, {"frequency_cm-1": 78, "symmetry": "B2g", "allowed_in": "Raman", "gruneisen_parameter": 1.6, "slope_cm-1_per_GPa": 6.6, "kinetic_energy_and_motion": "Pb 90%"}, {"frequency_cm-1": 78, "symmetry": "B3g", "allowed_in": "Raman", "gruneisen_parameter": 1.3, "slope_cm-1_per_GPa": 5.2, "kinetic_energy_and_motion": "I 93%"}, {"frequency_cm-1": 81, "symmetry": "B1u", "allowed_in": "infrared", "gruneisen_parameter": -0.4, "slope_cm-1_per_GPa": -1.6, "kinetic_energy_and_motion": "Pb 43%, Br 32%, I 25%"}, {"frequency_cm-1": 87, "symmetry": "B3u", "allowed_in": "infrared", "gruneisen_parameter": -0.7, "slope_cm-1_per_GPa": -3.2, "kinetic_energy_and_motion": "I 63%, Pb 36%"}, {"frequency_cm-1": 88, "symmetry": "Au", "allowed_in": "neither Raman nor infrared", "gruneisen_parameter": 1.0, "slope_cm-1_per_GPa": 4.8, "kinetic_energy_and_motion": "Br 74%, I 25%; stretches Pb–Br"}, {"frequency_cm-1": 89, "symmetry": "Ag", "allowed_in": "Raman", "gruneisen_parameter": -0.3, "slope_cm-1_per_GPa": -1.6, "kinetic_energy_and_motion": "I 80%"}, {"frequency_cm-1": 94, "symmetry": "B2u", "allowed_in": "infrared", "gruneisen_parameter": 1.4, "slope_cm-1_per_GPa": 6.9, "kinetic_energy_and_motion": "Br 69%, I 30%"}, {"frequency_cm-1": 101, "symmetry": "B1u", "allowed_in": "infrared", "gruneisen_parameter": 1.0, "slope_cm-1_per_GPa": 5.2, "kinetic_energy_and_motion": "Br 74%; stretches Pb–Br"}, {"frequency_cm-1": 101, "symmetry": "B3u", "allowed_in": "infrared", "gruneisen_parameter": 0.3, "slope_cm-1_per_GPa": 1.6, "kinetic_energy_and_motion": "Br 77%; stretches Pb–Br"}, {"frequency_cm-1": 102, "symmetry": "B1g", "allowed_in": "Raman", "gruneisen_parameter": 1.5, "slope_cm-1_per_GPa": 8.0, "kinetic_energy_and_motion": "Br 99%; stretches Pb–Br"}, {"frequency_cm-1": 104, "symmetry": "Ag", "allowed_in": "Raman", "gruneisen_parameter": 1.4, "slope_cm-1_per_GPa": 7.9, "kinetic_energy_and_motion": "Br 90%; stretches Pb–Br"}, {"frequency_cm-1": 104, "symmetry": "B3g", "allowed_in": "Raman", "gruneisen_parameter": 1.4, "slope_cm-1_per_GPa": 7.9, "kinetic_energy_and_motion": "Br 97%; stretches Pb–Br"}, {"frequency_cm-1": 107, "symmetry": "B2g", "allowed_in": "Raman", "gruneisen_parameter": 0.5, "slope_cm-1_per_GPa": 2.8, "kinetic_energy_and_motion": "Pb 34%, Br 34%, I 32%; stretches Pb–Br"}, {"frequency_cm-1": 116, "symmetry": "B2g", "allowed_in": "Raman", "gruneisen_parameter": 0.7, "slope_cm-1_per_GPa": 4.3, "kinetic_energy_and_motion": "Br 51%, I 42%; stretches Pb–Br"}, {"frequency_cm-1": 125, "symmetry": "Ag", "allowed_in": "Raman", "gruneisen_parameter": 0.3, "slope_cm-1_per_GPa": 1.8, "kinetic_energy_and_motion": "Br 92%; stretches Pb–Br"}, {"frequency_cm-1": 128, "symmetry": "B2g", "allowed_in": "Raman", "gruneisen_parameter": 0.3, "slope_cm-1_per_GPa": 2.2, "kinetic_energy_and_motion": "Br 92%; stretches Pb–Br"}, {"frequency_cm-1": 130, "symmetry": "B1u", "allowed_in": "infrared", "gruneisen_parameter": -0.3, "slope_cm-1_per_GPa": -2.0, "kinetic_energy_and_motion": "Br 57%, I 30%; stretches Pb–Br"}, {"frequency_cm-1": 135, "symmetry": "B3u", "allowed_in": "infrared", "gruneisen_parameter": 0.4, "slope_cm-1_per_GPa": 3.1, "kinetic_energy_and_motion": "Br 87%; stretches Pb–Br"}], "bulk_modulus_GPa": 19, "percent_change_of_axes_for_1_percent_of_volume": {"a": 0.39, "b": 0.13, "c": 0.48}}, "structure": {"cell": {"a": 8.664, "b": 4.443, "c": 10.485}, "sites": [["Pb", "4c", 0.1639, 0.25, 0.1546], ["I", "4c", 0.0004, 0.25, 0.6708], ["Br", "4c", 0.3428, 0.25, 0.4464]], "relaxed_in": "r²SCAN+rVV10", "starting_structure": "a calculated one from the Materials Project"}, "ground_state": {"method": "r²SCAN+rVV10", "program": "dft", "energy_above_hull_meV_per_atom": 0, "magnetic_order": "none"}, "notes_on_the_results": {"notes": ["A separate calculation of its harmonic spectrum, by frozen waves, found no imaginary mode at its own wavevectors."]}, "run_times": {"this_property": ["r²SCAN+rVV10 relaxation in a fixed cell, 8 runs (12 atoms, 108 k-points): from 13 s (2 steps) to 27 s (5 steps) on 16 vCPUs (AMD EPYC), summing to 2.8 min.", "r²SCAN+rVV10 finite-difference Γ-point phonons with their ground state, 3 runs (12 atoms, 40 k-points): 64 to 68 s each on 16 vCPUs (Intel Xeon), summing to 3.3 min.", "Together these used 97 vCPU-minutes."]}}